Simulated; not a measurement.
{"formula": "SrGdAuTe2Se", "space_group": "Cmcm", "property": "Bader charges", "method": {"name": "r²SCAN+rVV10, with Bader's analysis of the density", "program": "our DFT code", "known_error": "In our tests on over 100 crystals, our DFT code's and VASP's mean charges of an element differed by 0.01 e in the median, and by about 0.3 e at most, in perchlorates, where our DFT code's match a calculation with all the electrons."}, "notes": ["A Bader charge is not an oxidation state: in a salt it's usually smaller, and in an alloy it also counts how the atoms share the space.", "Our own script averages the atoms' charges, and gives any maximum of the density on a bond between two like atoms of a non-metal or metalloid to those atoms.", "The values leave out spin–orbit coupling.", "The remaining notes are on the crystal's structure and ground state.", "Without spin–orbit coupling, a narrow gap in r²SCAN+rVV10 of a compound of Sb, Te, Hg or Tl can be too wide as well as too narrow.", "With spin–orbit coupling a gap in r²SCAN+rVV10 is usually too narrow, so it needn't be nearer the real one than the gap without.", "r²SCAN+rVV10 can choose the wrong magnetic order, or give one to a crystal that really has none."], "caution": "The crystal's structure or ground state is in some doubt; see the notes after the results.", "values": {"mean_charges_e": {"Sr": 1.5, "Gd": 1.78, "Au": -0.34, "Te": -0.98, "Se": -1.0}, "mean_basin_volumes_Å3": {"Sr": 20.0, "Gd": 17.9, "Au": 25.0, "Te": 39.2, "Se": 29.3}}, "structure": {"cell": {"a": 4.339, "b": 14.531, "c": 10.819}, "sites": [["Sr", "4c", 0, 0.2613, 0.25], ["Gd", "4a", 0, 0, 0], ["Au", "4c", 0, 0.5262, 0.25], ["Te", "8f", 0, 0.3516, 0.5574], ["Se", "4c", 0, 0.9182, 0.25]], "relaxed_in": "r²SCAN+rVV10", "starting_structure": "a calculated one from the Open Quantum Materials Database"}, "ground_state": {"method": "r²SCAN+rVV10", "program": "our DFT code", "energy_above_hull_meV_per_atom": 54, "magnetic_order": "antiferromagnetic", "kind_of_order_is_decided_in_this_method": false}, "notes_on_the_results": {"notes": ["The remaining notes are on the crystal's structure and ground state.", "The magnetic order is undecided, since the lowest states are too close to rank with confidence.", "The gap depends on the order: in r²SCAN+rVV10 and on the same k-points, another state, with a net moment of 7.0 μB per formula unit, has a gap that is 0.20 eV narrower."]}, "run_times": {"this_property": ["Our DFT code, r²SCAN+rVV10 single point with Bader charges (12 atoms, 120 k-points, spin-polarised): 2.0 min on 16 vCPUs (Intel Xeon)."]}}